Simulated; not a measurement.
{"film": "amorphous In–Ga oxide (In:Ga = 3:1)", "defect": "an oxygen vacancy", "method": "Plane-wave PAW DFT in VASP 6.6.1, with the potentials In_d, Ga_d_GW, Zn, O and H, at 450 eV, in a periodic amorphous cell of about 72 metal atoms, made self-consistent at the one k-point (¼, ¼, ¼). Each run begins with a rough one in PBEsol, which in a charged cell gives a BRMIX warning, as it starts from neutral atoms. Every run is a single point at a structure that r²SCAN relaxed in our DFT code, in a cell that a learned potential had quenched. A defect's structure is a minimum from a search about one site. It needn't be the lowest there, nor its charge the stable one. The cell has one defect for about 100 O, and a uniform background cancels any charge. Its O are matched to the perfect film's by the least movement, which also names any vacant site, and a distance from the defect is from the nearest of that site and its H. The O K edge is the absorption of X-rays by one O's 1s electron, in the dipole approximation, as the mean of three polarisations. The cell is made self-consistent, without spin, with a whole 1s electron or half of one taken from that O and from the cell, in the meta-GGA r²SCAN or LAK. With that density held, the empty levels are found at four special k-points. A line's energy is its level, plus the cost in total energy of the whole hole in the same functional, plus one constant for each method, which puts crystalline ZnO's highest peak at 537.6 eV, the median of seven published spectra, which span 1.1 eV. Lines are Gaussians, 1 eV wide at half height, and there are no vibrations or excitations of a second electron. Everything is for 528 to 548 eV. The edge is where the cross-section first reaches 0.25 Mb, the mean energy is weighted by it, and a peak is a maximum that stands out by 3% of the highest. An initial-state shift is the depth of r²SCAN's 1s level with no hole, less the mean in the perfect cell. For that, the levels of the half of the atoms that lie furthest from the defect are aligned with the perfect cell's. The O is the hydroxyl's, or at a vacancy the one within 4 Å whose level the vacancy changes most, up or down. It's compared with the O at the same site of the perfect film. A film's spectrum would be the mean over all its O. The initial-state shifts aren't corrected for the charged defect's periodic images or background. In, Ga and Zn count as bonded to O within 2.65, 2.35 and 2.5 Å, and to H within 2.45, 2.2 and 2.25, and H to O within 1.3.", "film's_making": "The film is modelled by 8 cubic, periodic and stoichiometric cells of 180 atoms, with no surface and no hydrogen of their own. A learned potential cooled each from a melt, at 10 K/ps from 1,900 to 700 K, at no pressure. r²SCAN relaxed the cells to zero pressure, though a cube keeps a shear stress of about 1 GPa, and aged them: it put a vacancy (neutral, and +2) or a proton at each O, or a hydride beside each metal atom, relaxed, undid that and relaxed again, and kept any form that was over 0.04 eV lower with no O–O or metal–metal bond. A wider search can still find lower ones. A sputtered or ALD film isn't made so, and its structure may differ.", "known_errors": "At three sites in r²SCAN with a whole hole, a 3×3×3 mesh in place of the four k-points changed the cross-section by 1% on average, and moved the edge and peaks by at most 0.1 eV, though a faint peak can come or go. No larger cell was tried, and no second code has repeated a spectrum.", "lab_check": "Six measured peaks of crystalline β-Ga₂O₃, In₂O₃ and Mg(OH)₂ were compared with our nearest ones. On the scale that we had fixed beforehand, from the highest peaks of ZnO and MgO, r²SCAN's with a whole hole were 1.0 eV off on average, or 30% of the peaks' spacing, which misses our bar of 15%. That matched different peaks of MgO, so after seeing the spectra we set the scale here on ZnO alone. On it the miss is 0.5 eV (15%) with a whole hole in either functional, which is no fresh test. Half a hole does as well on the oxides, but gives no separate first peak in the hydroxide. The heights weren't checked, and we found no measured spectrum of a film like these or of a defect.", "series": "O K edges: oxygen vacancies in amorphous In–Ga oxide (In:Ga = 3:1)", "cell": {"name": "cell 1, site 148", "atoms_with_no_defect": "In54 Ga18 O108", "side_Å": 13.27, "film's_density_g/cm³": 6.51}, "charge": "+2", "metals_about_the_vacant_site_in_the_perfect_film": "InGa2", "atoms_within_4_Å_of_the_defect_or_described_below,_by_their_numbers_in_this_cell,_xyz_in_Å": "the vacant site: 0.00 0.00 0.00; O 97: 0.60 1.07 0.99; Ga 60: 1.96 -0.07 0.62; In 37: -1.33 0.83 1.66; O 147: 1.90 -1.82 0.04; Ga 63: -0.43 -0.19 -2.71; O 75: -2.64 -0.67 0.88; O 142: 0.30 1.49 -2.48; O 115: -1.26 -1.78 -2.03; O 126: 2.90 0.90 -0.63; O 74: 1.18 -1.10 -2.86; O 125: 0.48 -1.85 2.70; O 111: -2.31 0.62 -2.41; In 16: -3.04 -1.07 -1.12; Ga 58: 1.93 2.16 -1.85; O 149: -2.77 2.04 0.73; In 19: 0.54 -3.34 1.06; In 30: 0.86 3.25 1.23; O 77: 2.98 -0.63 2.15; O 172: -1.50 -3.52 0.47; O 104: -0.82 2.84 2.52; In 0: -2.76 2.41 -1.33; O 108: -1.76 0.12 3.51; In 26: 2.17 -2.63 -1.95", "about_this_form": ["The film doesn't go back once this defect is undone, so its changes include a lasting rearrangement."], "O": "atom 104", "is": "the most changed O within 4 Å", "neighbours_(and_how_many_O_each_metal_has)": "Ga at 1.89 Å (5 O), In at 2.16 Å (5 O), In at 2.22 Å (6 O), In at 2.25 Å (5 O)", "from_the_defect_Å": 3.89, "in_the_perfect_film": "Ga at 1.81 Å (5 O), In at 2.08 Å (5 O), In at 2.09 Å (6 O)", "moved_from_there_Å": 0.2, "initial-state_shift_in_r²SCAN_eV": 0.18, "of_which_the_change_from_the_perfect_film_eV": 1.07, "absorption_in_the_perfect_film": {"cross-section_in_Mb_at_every_0.5_eV_from_528_eV": {"r²SCAN, whole hole": "0.00 0.00 0.00 0.00 0.01 0.03 0.07 0.15 0.26 0.39 0.48 0.59 0.73 0.87 0.89 0.82 0.81 0.81 0.65 0.55 0.59 0.67 0.72 0.74 0.78 0.77 0.64 0.50 0.45 0.45 0.53 0.55 0.43 0.38 0.34 0.29 0.26 0.24 0.26 0.30 0.33", "r²SCAN, half a hole": "0.00 0.00 0.00 0.02 0.04 0.07 0.12 0.20 0.29 0.36 0.39 0.46 0.58 0.80 0.94 0.88 0.88 0.90 0.77 0.70 0.73 0.78 0.82 0.88 0.96 0.95 0.78 0.62 0.56 0.62 0.69 0.61 0.54 0.49 0.42 0.36 0.32 0.31 0.34 0.37 0.37", "LAK, whole hole": "0.00 0.00 0.00 0.00 0.01 0.03 0.08 0.15 0.26 0.38 0.46 0.58 0.73 0.87 0.89 0.83 0.82 0.76 0.58 0.51 0.56 0.64 0.69 0.71 0.75 0.76 0.63 0.50 0.44 0.45 0.52 0.53 0.42 0.36 0.32 0.28 0.25 0.24 0.26 0.30 0.32"}, "peaks_in_eV_(and_Mb)": {"r²SCAN, whole hole": "534.8 (0.90), 540.2 (0.79), 543.3 (0.56)", "r²SCAN, half a hole": "535.0 (0.94), 536.3 (0.91), 540.2 (0.98), 543.0 (0.69)", "LAK, whole hole": "534.8 (0.90), 540.3 (0.77), 543.3 (0.55)"}, "edge_eV": {"r²SCAN, whole hole": 531.96, "r²SCAN, half a hole": 531.79, "LAK, whole hole": 531.95}, "mean_energy_eV": {"r²SCAN, whole hole": 538.8, "r²SCAN, half a hole": 539.15, "LAK, whole hole": 538.77}}, "absorption_with_the_defect": {"cross-section_in_Mb_at_every_0.5_eV_from_528_eV": {"r²SCAN, whole hole": "0.00 0.00 0.00 0.00 0.00 0.02 0.06 0.14 0.30 0.48 0.59 0.66 0.79 0.92 0.95 0.84 0.68 0.69 0.82 0.77 0.70 0.78 0.81 0.72 0.63 0.60 0.63 0.59 0.50 0.43 0.39 0.39 0.40 0.34 0.28 0.27 0.28 0.28 0.27 0.27 0.30", "r²SCAN, half a hole": "0.00 0.00 0.00 0.00 0.01 0.04 0.10 0.21 0.38 0.51 0.54 0.57 0.68 0.86 0.97 0.87 0.73 0.83 0.98 0.92 0.90 0.96 0.94 0.83 0.76 0.81 0.83 0.77 0.66 0.56 0.51 0.53 0.47 0.39 0.36 0.35 0.34 0.31 0.31 0.33 0.34", "LAK, whole hole": "0.00 0.00 0.00 0.00 0.00 0.02 0.07 0.16 0.32 0.46 0.53 0.61 0.76 0.91 0.97 0.85 0.70 0.72 0.78 0.69 0.65 0.73 0.75 0.68 0.61 0.58 0.60 0.58 0.50 0.42 0.39 0.39 0.38 0.33 0.28 0.27 0.28 0.27 0.26 0.27 0.29"}, "peaks_in_eV_(and_Mb)": {"r²SCAN, whole hole": "534.9 (0.96), 537.1 (0.83), 538.9 (0.81), 541.1 (0.63)", "r²SCAN, half a hole": "535.0 (0.98), 537.1 (0.98), 538.6 (0.97), 540.8 (0.84)", "LAK, whole hole": "534.9 (0.97), 536.9 (0.78), 538.8 (0.76)"}, "edge_eV": {"r²SCAN, whole hole": 531.86, "r²SCAN, half a hole": 531.62, "LAK, whole hole": 531.8}, "mean_energy_eV": {"r²SCAN, whole hole": 538.54, "r²SCAN, half a hole": 538.83, "LAK, whole hole": 538.53}}, "change_from_the_perfect_film_eV": {"edge": {"r²SCAN, whole hole": -0.09, "r²SCAN, half a hole": -0.17, "LAK, whole hole": -0.14}, "mean energy": {"r²SCAN, whole hole": -0.26, "r²SCAN, half a hole": -0.32, "LAK, whole hole": -0.24}}, "run_times": ["r²SCAN ground state, with core levels and field gradients, in VASP, 2 runs (179 to 180 atoms): 547 to 640 s each on 16 vCPUs (Intel Xeon).", "r²SCAN single point with a core hole, and its absorption at that density, in VASP, 2 runs (179 to 180 atoms): 2,595 to 3,162 s each on 16 vCPUs (AMD EPYC, Intel Xeon).", "r²SCAN single point with half a core hole, and its absorption at that density, in VASP, 2 runs (179 to 180 atoms): 2,181 to 2,766 s each on 16 vCPUs (AMD EPYC, Intel Xeon).", "LAK single point with a core hole, and its absorption at that density, in VASP, 2 runs (179 to 180 atoms): 2,019 to 2,772 s each on 16 vCPUs (AMD EPYC, Intel Xeon).", "LAK ground state, with core levels and field gradients, in VASP, 2 runs (179 to 180 atoms): 821 to 1,654 s each on 16 vCPUs (Intel Xeon)."]}